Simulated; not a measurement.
{"formula": "Eu2Rh5B4", "space_group": "Fmmm", "property": "Mössbauer parameters", "of": {"nucleus": "151Eu"}, "method": {"name": "r²SCAN", "program": "dft", "known_error": "In our tests its isomer shifts missed 26 measured ones by 1.3 mm/s on average, of a range of 14."}, "notes": ["The parameters are for atoms at rest. Velocities are for the γ ray of 21.54 keV. The coupling is eQVzz, for the ground level's tabulated quadrupole moment Q of +903 mb (Stone, IAEA, INDC(NDS)-0833, 2021).", "The isomer shift is against EuF₃, from the density at the nucleus by a straight line that is fitted to the measured shifts of 26 sites. It spreads the shifts of Eu(II) about half as widely again as they are measured. For Eu(III) it has held only in oxides and a fluoride. Beside Cl and Br, r²SCAN left that ion partly divalent, and its shift 4 mm/s too low. We haven't compared this nucleus's calculated couplings with measured ones.", "Spin–orbit coupling is left out, which can move the gradients at and beside Eu. In our tests it moved some heavy elements' by next to nothing, and Bi's in Bi₂Se₃ by over half.", "The gradients are those of the magnetic state, whose order, uneven filling of the orbitals or slight distortion can give a site a gradient or an asymmetry that the structure's symmetry forbids.", "In a metal, Eu that is really trivalent or of intermediate valence can come out too nearly divalent, with a shift that is several mm/s too low.", "Where the asymmetry is near 1, the signs and Vzz's axis say little.", "The remaining notes are on the crystal's structure and ground state.", "r²SCAN puts Eu's filled 4f levels too high, which narrows the gap of a compound of divalent Eu or closes it, and its volume can be 5% too small. It also binds trivalent Eu too weakly, by about 0.6 eV for each Eu atom beyond its usual error, in our test against measurement.", "r²SCAN can choose the wrong magnetic order in a metal."], "structure": {"cell": {"a": 5.496, "b": 9.929, "c": 11.241}, "sites": [["Eu", "8i", 0, 0, 0.3575], ["Rh", "4a", 0, 0, 0], ["Rh", "8e", 0.25, 0.25, 0], ["Rh", "8f", 0.25, 0.25, 0.25], ["B", "16m", 0, 0.1618, 0.1296]], "relaxed_in": "r²SCAN", "starting_structure": "a measured one from the Crystallography Open Database"}, "values": {"sites": {"Eu": {"isomer_shift_mm_per_s": -6.0, "quadrupole_coupling_mm_per_s": -21.38, "Vzz_1e21_V_per_m2": -17.0, "asymmetry": 0.9, "Vzz_axis": "along b (towards a neighbouring B)"}}}, "ground_state": {"method": "r²SCAN", "program": "dft", "energy_above_hull_meV_per_atom": 0, "magnetic_order": "ferromagnetic"}, "notes_on_the_results": {"notes": ["No hyperfine field is given, since in our tests at Eu and Gd its contact part was 3 to 8 times the whole measured field."]}, "run_times": {"this_property": ["r²SCAN single point with electric field gradients, 2 runs (11 atoms, spin-polarised): 46 s (640 k-points) and 64 s (1,372 k-points) on 16 vCPUs (AMD EPYC)."]}}